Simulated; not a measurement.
{"formula": "Nb0.25Mo0.75", "space_group": "Im-3m", "property": "random alloy", "of": {"alloy": "Nb1-xMox", "x": 0.75}, "method": {"name": "r²SCAN on a special quasirandom cell of 60 atoms, at 0 K and without the entropy of mixing", "program": "The DFT code, and icet 4.0 for the arrangement", "known_error": "In our tests on six alloys of two metals, the mixing energy missed the measured or fitted one by 17 meV per atom on average, and by 48 in Cu–Au."}, "notes": ["Neither end member was found to have moments, and the cell was calculated without spin.", "The distances are means over each shared site's 8 nearest atoms.", "The formation energy is relative to bcc Mo and bcc Nb."], "caution": "Some of these results are doubtful; see the notes after them.", "structure": {"cell": {"a": 3.185}, "sites": [[{"Nb": 0.25, "Mo": 0.75}, "2a", 0, 0, 0]], "relaxed_in": "r²SCAN", "starting_structure": "one between the relaxed Nb and Mo, both begun in the structure of Nb, which is a measured one from the Crystallography Open Database"}, "values": {"mixing_energy_meV_per_atom": -74.1, "interaction_parameter_eV_per_shared_site": -0.395, "formation_energy_eV_per_atom": -0.072, "density_g_per_cm3": 9.78, "volume_Å3_per_atom": 16.15, "volume_above_vegards_law_percent": -0.4, "mean_nearest_neighbour_distances_Å": {"Nb–Nb": 2.8, "Nb–Mo": 2.77, "Mo–Mo": 2.75}}, "ground_state": {"method": "r²SCAN", "program": "dft", "energy_above_hull_meV_per_atom": 16}, "notes_on_the_results": {"notes": ["Among measured and predicted phases the hull is of NbMo3 (Fm-3m), and lies 90 meV per atom below the end members in this structure, from which the mixing energy is taken.", "The mixing energy takes the end members on their usual meshes, and would be −73.1 meV per atom with them on the cell's own k-points. In our tests on small cells of metals, the k-points left errors of up to 4 meV per atom in the mixing energy.", "The structure is the supercell's average, in Nb's symmetry, and the atoms lie up to 0.05 Å from its sites. A learned potential took the relaxation's first steps, and DFT finished it.", "The crystal lies 16 meV per atom above another structure of this formula, one from OQMD in space group Fm-3m. That structure has a formation energy of −0.089 eV per atom and 16.1 Å³ per atom, and is listed with 4 atoms in its primitive cell. On its own mesh of k-points, that structure's gap is zero in r²SCAN."]}, "run_times": {"this_property": ["r²SCAN single point, 12 runs: from 1 s (1 atom, 8×8×8 k-mesh, spin-polarised) to 19 s (1 atom, 6,000 k-points) on 4 vCPUs, summing to 65 s.", "r²SCAN single point (60 atoms, 100 k-points): 5.5 min on 16 vCPUs (AMD EPYC).", "r²SCAN relaxation, 4 runs (1 atom): from 5 s (17×17×17 k-mesh, 5 steps) to 9 s (23×23×23 k-mesh, 4 steps) on 4 vCPUs (AMD EPYC), summing to 27 s.", "r²SCAN relaxation (60 atoms, 48 k-points, 5 steps): 16 min on 16 vCPUs (AMD EPYC).", "r²SCAN single point with band energies, 2 runs (1 atom, 14×14×14 k-mesh): 2 s (bands at 413 k-points) and 3 s (bands at 376 k-points) on 4 vCPUs (Intel Xeon).", "The learned potential PET-MAD, first guess at the structure, which DFT may not use (1 atom): 14 s on 4 vCPUs (Intel Xeon).", "The learned potential PET-MAD, relaxations of the shaken end members, with the choice of their supercell (60 atoms): 52 s on 4 vCPUs (Intel Xeon).", "icet and the learned potential PET-MAD, search for a special quasirandom structure, and its relaxation to start DFT from (60 atoms): 24 s on 4 vCPUs (Intel Xeon).", "Together these used 5.9 vCPU-hours.", "Its runs, timed or not, include those on its pure end members."]}}